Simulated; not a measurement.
{"material": "amorphous SiO₂/largely crystalline HfO₂ with an oxide layer of 50% Mo and 50% Zr", "family": "dipole layers between amorphous silica and largely crystalline hafnia", "design": {"dopant": "Zr", "codopant": "Mo", "share": 50}, "added_cations_1e14_per_cm2": {"Mo": 3.63, "Zr": 3.63}, "method": "Learned potentials made this structure. NEP89 quenched the two films, and PET-MAD relaxed them, and then, with every mass set to 25 u, melted the middle of the stack at 5000 K, held it at 3200 K for 4.5 ps, cooled it to 1400 K in 9 ps and then to 100 K, and relaxed it. r²SCAN at 500 eV (PAW, Γ point, dipole correction) then relaxed it for up to 12 steps, towards 0.12 eV/Å. Atoms tagged 0 stayed where the potentials put them, and those tagged 2 moved as one body. The undoped stacks' and crystalline oxides' values were calculated beforehand in the DFT code, with the same PAW files. A threshold shift is the vacuum step of a blank, which is the same stack with a layer of HfO₂, less this stack's.", "check_against_measurements": "This method missed its check: for six elements, differences between mean shifts were 0.32 V off, where 0.25 was allowed and predicting no change gives 0.44. That supports a large change's direction, and not its size. The other quantities are unchecked. No measured shift was compared for Mo. No measured shift was compared for Zr.", "limits": "There is no silicon channel, gate metal or fixed charge, and the layer was put at the interface by hand. The potentials have no explicit long-range electrostatics. PET-MAD's energies favour large dipoles more than r²SCAN's do, so it probably exaggerates differences between layers. The slab's free faces can set its gap. The melt's height is fixed by an assumed volume for each oxide, which the added thickness mostly repeats.", "note": "This is one small glass. Its step scatters from glass to glass by 0.6 to 1.2 V, depending on the layer, so only the mean of many is a prediction. A state's shares are as the DFT code divides it among the atoms, and another division would give other shares.", "zero_of_the_shifts": "The blank only adds HfO₂ to HfO₂, which should shift nothing, yet its vacuum step lies 0.26 ± 0.05 V from that of the stack with no layer, for an unknown cause. So the zero of these shifts is unsure by about that much, and those from the blank were mostly more negative than the measured ones. This layer's mean shift is negative from the blank and positive from the stack with no layer, so the calculation doesn't show which way it moves a threshold.", "threshold_shift_of_all_cells_V": {"mean": -0.153, "standard_error": 0.071, "cells": 123, "mean_from_the_stack_with_no_layer": 0.115}, "r2SCAN": {"vacuum_step_hafnia_less_silica_eV": -2.806, "slab_gap_eV": 1.787, "highest_filled_state_shares": {"Si": 0.03, "O": 0.96, "Hf": 0.0, "Zr": 0.0, "Mo": 0.0}, "lowest_empty_state_shares": {"Si": 0.01, "O": 0.38, "Hf": 0.01, "Zr": 0.02, "Mo": 0.58}, "threshold_shift_V": 0.874, "largest_force_left_eV_per_angstrom": 0.164, "dopants": {"Mo": {"effective_coordination_number": 3.86, "oxygen_bond_angstrom": 1.778, "share_of_its_oxygens_on_Si": 0.19, "share_of_its_oxygens_on_Hf": 0.25}, "Zr": {"effective_coordination_number": 5.23, "oxygen_bond_angstrom": 2.079, "share_of_its_oxygens_on_Si": 0.4, "share_of_its_oxygens_on_Hf": 0.2}}, "Si_O_Si_bridges": 41, "oxygens_on_one_Si": 14, "O_O_bonds": 0}, "structure_from_the_learned_potentials": {"cell_angstrom": [10.5, 10.5, 30.0], "elements": "Si O O O O Si Si O O O Si O Si O O Si Si O Si Si O O O O O O O Si O O Si O O O O O O O Si O Si Si O O Si O Si O O O O Si O O O O Si O O O Si O O Si O O Si O O Si Si Si O Hf Hf O O O O O O O O Hf O Hf O O O O O Hf O Hf O Hf O O O O O Hf Hf O O Hf Hf O O O O O Hf Hf O O O O Hf Hf O O O O Hf Hf O O O O Hf Hf O O Hf Hf O Hf Hf O O O Hf O O O O Zr Mo O Mo O O Zr O O O O O Mo Zr O O O O O O O O O Mo Zr", "tags": "0000010110110111001010101011001011000011011001010110110111100001101001002212221211111122212121211221211122121112221111221221121112222221122122111111111111111111111111111111", "positions_angstrom": [[2.89, 8.423, 5.821], [7.888, 6.806, 6.17], [8.286, 2.009, 7.148], [9.665, 8.575, 5.673], [4.387, 8.602, 5.246], [10.129, 4.036, 17.377], [6.776, 9.222, 8.703], [4.302, 3.886, 9.486], [6.824, 3.916, 12.772], [8.072, 8.752, 7.839], [2.026, 8.472, 12.822], [9.813, 5.304, 16.464], [1.938, 3.24, 6.888], [7.158, 0.156, 9.339], [8.666, 8.942, 12.552], [8.464, 6.015, 9.822], [1.843, 8.073, 8.362], [3.144, 2.26, 6.409], [9.694, 8.56, 11.361], [1.388, 6.0, 6.363], [6.022, 2.152, 10.536], [4.971, 0.527, 5.656], [9.5, 0.722, 14.579], [1.742, 9.541, 5.464], [6.458, 6.489, 11.973], [8.966, 5.626, 8.358], [8.487, 4.987, 11.091], [1.048, 8.428, 15.679], [0.643, 9.047, 7.821], [0.4, 2.81, 6.584], [10.028, 0.877, 10.216], [2.182, 4.626, 6.125], [4.426, 6.658, 10.218], [1.321, 1.934, 14.205], [7.006, 9.18, 5.411], [5.868, 2.868, 6.1], [1.496, 6.551, 7.895], [10.315, 5.756, 6.066], [2.914, 6.769, 10.718], [6.895, 6.191, 9.447], [8.16, 8.385, 6.245], [7.174, 1.02, 10.698], [8.677, 1.641, 10.726], [10.125, 0.452, 6.194], [8.85, 5.644, 6.734], [2.554, 2.817, 11.018], [0.329, 9.528, 6.283], [2.164, 7.998, 9.92], [4.987, 1.571, 8.16], [0.656, 1.164, 11.324], [2.919, 7.235, 12.256], [9.874, 1.693, 7.165], [9.808, 9.768, 10.291], [9.225, 7.321, 10.419], [2.157, 7.042, 5.386], [6.237, 8.497, 10.05], [5.961, 6.962, 10.489], [2.245, 5.336, 10.414], [0.56, 8.261, 12.173], [5.635, 9.435, 7.576], [4.702, 1.822, 6.567], [6.578, 3.609, 8.462], [3.113, 8.473, 7.438], [7.572, 5.337, 12.41], [4.382, 1.95, 12.705], [1.97, 3.516, 8.473], [2.727, 3.883, 9.857], [10.328, 1.296, 8.65], [8.047, 4.34, 6.27], [5.423, 2.781, 9.191], [7.188, 3.207, 6.992], [5.518, 9.542, 5.963], [3.294, 2.053, 22.926], [10.293, 0.582, 24.319], [1.576, 7.698, 19.051], [6.789, 2.052, 22.931], [5.038, 4.54, 24.696], [5.044, 6.981, 24.747], [5.015, 8.632, 21.113], [5.045, 9.789, 24.692], [7.244, 8.951, 15.226], [8.35, 5.873, 20.456], [8.423, 0.637, 20.565], [3.282, 10.045, 20.64], [0.903, 3.972, 18.388], [10.098, 4.512, 20.353], [10.29, 4.58, 22.739], [10.288, 7.304, 22.934], [10.299, 9.832, 22.735], [6.746, 8.433, 19.221], [1.546, 9.787, 24.69], [4.888, 7.337, 19.53], [3.291, 4.581, 22.741], [3.399, 4.66, 20.664], [10.291, 2.055, 22.933], [6.804, 4.572, 20.582], [2.989, 6.244, 19.52], [3.292, 7.302, 22.937], [8.539, 4.54, 24.695], [8.566, 8.681, 21.068], [6.796, 7.3, 22.928], [1.746, 2.133, 19.042], [8.798, 7.526, 19.372], [5.015, 7.406, 17.339], [1.546, 1.728, 24.743], [3.294, 0.582, 24.318], [5.046, 2.014, 19.435], [8.538, 6.984, 24.754], [6.203, 5.597, 18.757], [5.021, 0.659, 20.948], [8.556, 3.412, 21.112], [3.298, 9.826, 22.736], [6.792, 5.834, 24.323], [8.54, 3.17, 23.221], [3.446, 3.312, 19.209], [3.382, 8.702, 19.139], [10.095, 7.967, 15.204], [1.658, 0.806, 20.724], [6.79, 0.584, 24.322], [8.541, 8.42, 23.219], [5.054, 3.358, 21.108], [1.539, 4.536, 24.695], [8.546, 9.793, 24.687], [5.113, 5.871, 20.923], [8.308, 1.694, 18.811], [1.541, 8.418, 23.219], [8.23, 7.651, 17.4], [1.537, 7.801, 17.074], [1.556, 8.718, 21.017], [5.039, 1.733, 24.749], [5.041, 3.172, 23.221], [5.044, 8.418, 23.22], [1.535, 6.979, 24.749], [6.792, 9.83, 22.738], [10.287, 5.832, 24.325], [6.736, 9.937, 20.651], [1.457, 3.694, 20.951], [1.542, 3.17, 23.219], [3.289, 5.832, 24.326], [1.921, 1.594, 17.021], [8.54, 1.733, 24.748], [6.793, 4.578, 22.74], [10.344, 10.271, 20.622], [6.474, 0.498, 18.882], [10.326, 1.4, 19.174], [3.394, 0.775, 18.869], [4.928, 2.152, 17.207], [6.991, 9.436, 17.194], [3.842, 0.875, 16.719], [8.357, 0.373, 17.284], [0.394, 1.271, 15.523], [4.953, 3.588, 14.755], [6.75, 3.032, 19.21], [8.665, 6.656, 15.5], [4.179, 4.776, 16.864], [10.318, 8.942, 19.103], [3.612, 0.93, 15.032], [2.61, 9.934, 12.46], [10.091, 2.685, 16.41], [5.551, 5.727, 17.045], [7.792, 10.207, 13.765], [0.086, 6.356, 19.553], [9.013, 3.785, 18.547], [4.92, 9.949, 16.889], [6.712, 1.44, 14.511], [8.421, 5.905, 13.655], [6.799, 5.596, 15.787], [2.063, 8.268, 14.44], [0.955, 10.082, 15.918], [6.836, 0.348, 12.12], [5.729, 2.655, 13.61], [2.328, 1.394, 12.359]]}, "structure_after_r2SCAN": {"cell_angstrom": [10.5, 10.5, 30.0], "elements": "Si O O O O Si Si O O O Si O Si O O Si Si O Si Si O O O O O O O Si O O Si O O O O O O O Si O Si Si O O Si O Si O O O O Si O O O O Si O O O Si O O Si O O Si O O Si Si Si O Hf Hf O O O O O O O O Hf O Hf O O O O O Hf O Hf O Hf O O O O O Hf Hf O O Hf Hf O O O O O Hf Hf O O O O Hf Hf O O O O Hf Hf O O O O Hf Hf O O Hf Hf O Hf Hf O O O Hf O O O O Zr Mo O Mo O O Zr O O O O O Mo Zr O O O O O O O O O Mo Zr", "tags": "0000010110110111001010101011001011000011011001010110110111100001101001002212221211111122212121211221211122121112221111221221121112222221122122111111111111111111111111111111", "positions_angstrom": [[2.89, 8.423, 5.821], [7.888, 6.806, 6.17], [8.286, 2.009, 7.148], [9.665, 8.575, 5.673], [4.387, 8.602, 5.246], [9.196, 4.176, 17.058], [6.776, 9.222, 8.703], [4.255, 3.872, 9.546], [6.783, 3.706, 12.787], [8.072, 8.752, 7.839], [1.698, 8.468, 12.824], [8.972, 5.595, 16.377], [1.938, 3.24, 6.888], [7.088, 0.148, 9.395], [8.288, 8.818, 12.363], [8.325, 5.932, 9.776], [1.843, 8.073, 8.362], [3.144, 2.26, 6.409], [9.429, 8.534, 11.246], [1.388, 6.0, 6.363], [6.005, 2.208, 10.525], [4.971, 0.527, 5.656], [9.029, 0.747, 14.425], [1.742, 9.541, 5.464], [6.261, 6.288, 11.889], [8.966, 5.626, 8.358], [8.349, 4.895, 11.042], [0.298, 8.717, 15.459], [0.643, 9.047, 7.821], [0.4, 2.81, 6.584], [9.964, 0.839, 10.166], [2.182, 4.626, 6.125], [4.292, 6.76, 10.244], [0.656, 2.254, 13.833], [7.006, 9.18, 5.411], [5.868, 2.868, 6.1], [1.496, 6.551, 7.895], [10.315, 5.756, 6.066], [2.78, 6.805, 10.755], [6.756, 6.09, 9.374], [8.16, 8.385, 6.245], [7.17, 1.102, 10.684], [8.674, 1.699, 10.672], [10.125, 0.452, 6.194], [8.85, 5.644, 6.734], [2.411, 2.878, 11.093], [0.329, 9.528, 6.283], [2.067, 8.033, 9.936], [4.987, 1.571, 8.16], [0.637, 1.012, 11.236], [2.656, 7.254, 12.302], [9.874, 1.693, 7.165], [9.573, 9.764, 10.218], [9.04, 7.257, 10.356], [2.157, 7.042, 5.386], [6.258, 8.422, 10.024], [5.858, 6.901, 10.425], [2.176, 5.353, 10.421], [0.289, 8.305, 12.066], [5.635, 9.435, 7.576], [4.702, 1.822, 6.567], [6.578, 3.609, 8.462], [3.113, 8.473, 7.438], [7.391, 5.169, 12.344], [4.286, 1.73, 12.584], [1.97, 3.516, 8.473], [2.664, 3.892, 9.886], [10.328, 1.296, 8.65], [8.047, 4.34, 6.27], [5.391, 2.804, 9.176], [7.188, 3.207, 6.992], [5.518, 9.542, 5.963], [2.319, 2.15, 22.608], [9.318, 0.679, 24.001], [0.623, 7.782, 18.8], [5.814, 2.149, 22.612], [4.064, 4.637, 24.378], [4.069, 7.078, 24.428], [4.041, 8.697, 20.782], [4.07, 9.886, 24.374], [6.534, 8.751, 14.977], [7.327, 5.906, 19.981], [7.453, 0.713, 20.228], [2.33, 10.116, 20.318], [-0.111, 4.083, 18.184], [9.128, 4.582, 20.014], [9.316, 4.677, 22.42], [9.313, 7.401, 22.615], [9.324, 9.928, 22.416], [5.794, 8.478, 18.932], [0.571, 9.883, 24.372], [3.934, 7.397, 19.159], [2.316, 4.678, 22.422], [2.455, 4.754, 20.342], [9.316, 2.152, 22.614], [5.82, 4.622, 20.234], [2.043, 6.319, 19.19], [2.317, 7.398, 22.618], [7.564, 4.637, 24.376], [7.582, 8.77, 20.779], [5.821, 7.396, 22.609], [0.786, 2.257, 18.815], [7.878, 7.626, 19.108], [4.24, 7.593, 16.992], [0.571, 1.825, 24.424], [2.319, 0.679, 23.999], [4.081, 2.075, 19.126], [7.563, 7.081, 24.435], [4.982, 5.454, 18.312], [4.046, 0.737, 20.649], [7.596, 3.512, 20.797], [2.323, 9.923, 22.417], [5.817, 5.931, 24.005], [7.565, 3.267, 22.903], [2.494, 3.41, 18.89], [2.445, 8.776, 18.814], [9.251, 8.51, 14.986], [0.706, 0.895, 20.442], [5.816, 0.681, 24.003], [7.566, 8.517, 22.9], [4.071, 3.438, 20.793], [0.564, 4.633, 24.376], [7.571, 9.89, 24.368], [4.181, 5.961, 20.583], [7.354, 1.724, 18.452], [0.566, 8.514, 22.9], [7.35, 7.751, 17.19], [0.534, 7.97, 16.866], [0.623, 8.805, 20.723], [4.064, 1.83, 24.43], [4.066, 3.269, 22.903], [4.07, 8.515, 22.901], [0.56, 7.076, 24.43], [5.817, 9.927, 22.42], [9.312, 5.929, 24.006], [5.76, 10.006, 20.325], [0.503, 3.74, 20.641], [0.568, 3.267, 22.9], [2.314, 5.929, 24.008], [1.07, 1.972, 16.731], [7.565, 1.83, 24.43], [5.818, 4.674, 22.421], [9.381, 10.388, 20.319], [5.468, 0.532, 18.552], [9.378, 1.488, 18.854], [2.401, 0.85, 18.534], [3.979, 2.251, 16.95], [6.03, 9.431, 16.871], [2.91, 1.009, 16.37], [7.439, 0.298, 17.042], [-0.148, 1.595, 15.206], [4.852, 3.378, 14.642], [5.812, 3.029, 18.96], [7.932, 6.929, 15.257], [3.274, 5.164, 15.949], [9.386, 9.051, 18.846], [2.806, 1.328, 14.684], [2.363, 9.923, 12.649], [9.325, 2.974, 15.938], [4.66, 5.896, 16.548], [7.537, 9.994, 13.726], [-0.848, 6.463, 19.398], [8.018, 3.778, 18.12], [3.974, 10.092, 16.444], [6.308, 1.11, 14.605], [8.139, 5.863, 13.6], [6.034, 5.891, 15.43], [1.396, 8.184, 14.404], [0.631, 10.353, 15.638], [6.841, 0.569, 12.178], [5.629, 2.391, 13.526], [2.162, 1.412, 12.404]]}, "run_times": ["melt and quench of 2 cells with the learned potential PET-MAD, 64 runs (172 atoms): 2,144 to 6,633 s each on 4 vCPUs (AMD EPYC, Intel Xeon).", "r²SCAN relaxation, 127 runs (172 atoms): 118 to 975 s each on 16 vCPUs (AMD EPYC, Intel Xeon).", "HSE06 single point, 4 runs (172 atoms): 532 to 841 s each on 16 vCPUs (AMD EPYC)."]}